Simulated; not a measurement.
{"formula": "Ag2CdSnSeS3", "space_group": "Cm", "property": "electric field gradients and quadrupole couplings", "method": {"name": "r²SCAN+rVV10", "program": "dft", "known_error": "In our tests on 74 crystals, 83 quadrupole couplings of various elements lay typically 10% from the measured ones, and within 25% four times in five, though small ones can be far off."}, "notes": ["The gradients are for atoms at rest. Vzz is the tensor's principal value of largest size. A coupling is the size of eQVzz/h, for the isotope's tabulated quadrupole moment Q (Stone, IAEA, INDC(NDS)-0833, 2021). A site's number counts its element's sites in the structure's order.", "Spin–orbit coupling is left out, which can move the gradients at and beside Sn. In our tests it moved some heavy elements' by next to nothing, and Bi's in Bi₂Se₃ by over half.", "The remaining notes are on the crystal's structure and ground state.", "r²SCAN+rVV10 puts Cu's and Ag's filled d levels too high, so such a compound's gap is typically 0.6 to 1.1 eV too narrow, and can close."], "caution": "Some of these results are doubtful; see the notes after them.", "values": {"sites": {"Ag": {"Vzz_1e21_V_per_m2": -4.45, "asymmetry": 0.96}, "Cd": {"Vzz_1e21_V_per_m2": 3.89, "asymmetry": 0.26}, "Sn": {"Vzz_1e21_V_per_m2": -0.69, "asymmetry": 0.39}, "Se": {"Vzz_1e21_V_per_m2": 27.6, "asymmetry": 0.53}, "S1": {"Vzz_1e21_V_per_m2": 11.4, "asymmetry": 0.63, "Vzz_axis": "towards a neighbouring Sn", "isotope": "33S", "quadrupole_coupling_size_MHz": 19.1, "highest_NQR_line_MHz": 10.1}, "S2": {"Vzz_1e21_V_per_m2": 10.9, "asymmetry": 0.37, "Vzz_axis": "towards a neighbouring Sn", "isotope": "33S", "quadrupole_coupling_size_MHz": 18.2, "highest_NQR_line_MHz": 9.33}}}, "structure": {"cell": {"a": 8.213, "b": 8.09, "c": 7.253, "beta": 124.15}, "sites": [["Ag", "4b", 0, 0.2294, 0], ["Cd", "2a", 0.4847, 0, 0.4809], ["Sn", "2a", 0.9853, 0, 0.4857], ["Se", "2a", 0.3577, 0, 0.7452], ["S", "2a", 0.8602, 0, 0.718], ["S", "4b", 0.3681, 0.2611, 0.2418]], "relaxed_in": "r²SCAN+rVV10", "starting_structure": "a calculated one from the Open Quantum Materials Database"}, "ground_state": {"method": "r²SCAN+rVV10", "program": "dft", "energy_above_hull_meV_per_atom": 23, "magnetic_order": "none"}, "notes_on_the_results": {"notes": ["By Löwdin's projections, S1's p orbital along the axis of Vzz holds 1.40 electrons, and the two across it 1.75 each on average; S2's p orbital along the axis of Vzz holds 1.41 electrons, and the two across it 1.75 each on average. These counts move charge from anions to cations, so they compare only between sites with like neighbours, and to about 0.03 electron. They can explain a change of tens of percent in a gradient, but no smaller one.", "Where the asymmetry is near 1, Vzz's sign and axis say little."]}, "run_times": {"this_property": ["r²SCAN+rVV10 single point with electric field gradients (8 atoms, 180 k-points): 34 s on 4 vCPUs (Intel Xeon).", "r²SCAN+rVV10 single point (8 atoms, 180 k-points): 44 s on 4 vCPUs (Intel Xeon).", "Together these used 5.2 vCPU-minutes."]}}